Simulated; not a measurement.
{"formula": "ZnCr2O4", "space_group": "Fd-3m", "property": "relaxed structure and ground state", "method": {"name": "rVV10", "program": "VASP 6.6.1", "in_general": "The crystal is relaxed with density functional theory in VASP, a plane-wave PAW code, using rVV10, a nonlocal van der Waals functional, with spin. DFT starts from a learned potential's guess (PET-MAD or PET-OMat) where that lies near the starting structure, and from the starting structure too where the guess goes far. A few collinear magnetic orders are tried wherever a moment survives, and the relaxation keeps the starting symmetry unless such an order lowers it. All this is at 0 K, for perfectly ordered crystals, without zero-point energy, spin–orbit coupling or a Hubbard U. VASP gives the energies, forces and stresses, and our own optimiser moves the atoms and the cell, with the stress corrected for the finite cutoff.", "caveats": ["This functional's exchange is a GGA's, which makes a magnetic insulator's gap far too narrow, or closes it. In our test rev-vdW-DF2 gave NiCl₂ 1.0 eV, where HSE06 gave 4.2."]}, "notes": ["This functional's exchange is a GGA's, which makes a magnetic insulator's gap far too narrow, or closes it. In our test rev-vdW-DF2 gave NiCl₂ 1.0 eV, where HSE06 gave 4.2."], "values": {"volume_Å3_per_atom": 10.64, "density_g_per_cm3": 5.2, "formation_energy_eV_per_atom": -2.054, "band_gap_eV": 1.66, "least_direct_gap_eV": 1.66, "magnetic_order": "antiferromagnetic", "net_spin_moment_μB_per_formula_unit": 0.0, "largest_atomic_spin_moment_μB": 2.32}, "structure": {"origin_choice": 2, "cell": {"a": 8.415}, "sites": [["Zn", "8a", 0.125, 0.125, 0.125], ["Cr", "16d", 0.5, 0.5, 0.5], ["O", "32e", 0.2614, 0.2614, 0.2614]], "relaxed_in": "rVV10", "starting_structure": "a measured one from the Crystallography Open Database", "before_relaxation": {"space_group": "Fd-3m", "origin_choice": 2, "cell": {"a": 8.329}, "sites": [["Zn", "8a", 0.125, 0.125, 0.125], ["Cr", "16d", 0.5, 0.5, 0.5], ["O", "32e", 0.2666, 0.2666, 0.2666]]}}, "measured": ["Measured at 298 K: a = 8.329 Å (Levy, American Mineralogist, 2005; COD 9003703). The relaxed volume is 3.1% larger. In the measured cell, the relaxed fractional coordinates put every atom within 0.08 Å of its measured place."], "notes_on_the_results": {"notes": ["Relaxed ZnCr₂O₄: space group Fd-3m, 14 atoms in the primitive cell, 10.64 Å³ per atom, 5.20 g/cm³", "Neighbours: Zn has 4 O at 1.99 Å [ZnO₄ tetrahedron]. Cr has 6 O at 2.01 Å [CrO₆ octahedron, angles 84 to 96°]. O has 1 Zn at 1.99 Å and 3 Cr at 2.01 Å. The shortest Cr–Cr distance is 2.98 Å, Zn–Cr 3.49 Å and Zn–Zn 3.64 Å.", "Formation energy: −2.054 eV per atom, from hcp Zn (space group P6_3/mmc), antiferromagnetic bcc Cr (space group Im-3m) and O₂ molecules.", "Magnetism: antiferromagnetic, with no net moment. Spins are opposed in 2/3 of the Cr–Cr pairs at 2.98 Å. The spins form (210) layers 0.9 Å apart, two up and two down. The moments within atomic spheres, whose radii are about 0.4 of each atom's shortest bond and so grow with it, are Cr ±2.32 μB.", "This is the lowest state found from six collinear starts. On the structure relaxed from parallel spins, rougher runs with fewer k-points give the states these energies in meV per Cr, by the share of Cr–Cr pairs that are opposed: this order (2/3 at 2.99 Å and 1/3 at 5.17 Å), −66; 2/3 at 2.99 Å and 2/3 at 5.17 Å, −62; half at 2.99 Å and half at 5.17 Å, −47; 1/3 at 2.99 Å and 2/3 at 5.17 Å, −36; parallel, 0. With each relaxed and with the full k-points, this state lies 73 meV per Cr below parallel spins. The list leaves out the state without moments, which lies at +1263.", "This order strains the crystal by up to 0.5% and shifts atoms by up to 0.02 Å, which is averaged out in the structure above.", "Band gap (rVV10): 1.66 eV, direct. That is in the zone of the magnetic cell, which is twice as large as the crystal's primitive cell and folds its bands."]}, "run_times": {"this_calculation": ["VASP, rVV10 single point, 7 runs (14 atoms): from 25 s (3×3×3 k-mesh, light settings) to 85 s (5×5×5 k-mesh, spin-polarised) on 16 vCPUs, summing to 6.0 min.", "VASP, rVV10 single point, 4 runs (28 atoms, spin-polarised): from 2.7 min (32 k-points, light settings) to 5.5 min (64 k-points) on 32 vCPUs (AMD EPYC), summing to 16 min.", "The learned potential PET-OMat, finite-difference Hessian to precondition DFT's relaxation, 3 runs: from 10 s (14 atoms) to 12 s (28 atoms) on 4 vCPUs (AMD EPYC), summing to 34 s.", "VASP, rVV10 relaxation (14 atoms, 3×3×3 k-mesh, spin-polarised, 3 steps): 2.4 min on 16 vCPUs (AMD EPYC).", "VASP, rVV10 relaxation, 2 runs (28 atoms, 3×3×3 k-mesh, spin-polarised, 4 steps): 6.8 to 10 min each on 32 vCPUs.", "VASP, rVV10 single point with band energies (28 atoms, 64 k-points, bands at 95 k-points, spin-polarised): 30 min on 32 vCPUs (AMD EPYC).", "Together these used 35 vCPU-hours."]}}